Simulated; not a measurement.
{"formula": "Eu4OCl6", "space_group": "P6_3mc", "property": "electric field gradients and quadrupole couplings", "method": {"name": "r²SCAN+rVV10", "program": "dft", "known_error": "In our tests on 74 crystals, none a known magnet or with a U, 83 quadrupole couplings lay typically 10% from the measured ones, but small ones can be far off, and in four salts with nearly degenerate d orbitals Fe's Mössbauer splittings were mostly 1.6 to 3 times too large."}, "notes": ["The gradients are for atoms at rest. Vzz is the tensor's principal value of largest size. A coupling is the size of eQVzz/h, for the isotope's tabulated quadrupole moment Q (Stone, IAEA, INDC(NDS)-0833, 2021). A site's number counts its element's sites in the structure's order.", "Spin–orbit coupling is left out, which can move the gradients at and beside Eu. In our tests it moved some heavy elements' by next to nothing, and Bi's in Bi₂Se₃ by over half.", "We haven't compared a gradient at Eu with measurement, so the known error doesn't cover it.", "The gradients are those of the magnetic state, whose order, uneven filling of the orbitals or slight distortion can give a site a gradient or an asymmetry that the structure's symmetry forbids. Where it makes a site's atoms differ, the largest is given. An NQR line leaves out the hyperfine field of that order, which would split it.", "The remaining notes are on the crystal's structure and ground state.", "r²SCAN can make the volume of a compound of divalent Eu 5% too small.", "r²SCAN puts europium's filled 4f states too high, so the real gap may be much wider than r²SCAN's.", "r²SCAN+rVV10 can choose the wrong magnetic order, or give one to a crystal that really has none."], "caution": "Some of these results are doubtful; see the notes after them.", "structure": {"cell": {"a": 9.348, "c": 7.056}, "sites": [["Eu", "2b", "1/3", "2/3", 0], ["Eu", "6c", 0.1962, 0.8038, 0.434], ["O", "2b", "1/3", "2/3", 0.329], ["Cl", "6c", 0.1408, 0.8592, 0.0399], ["Cl", "6c", 0.4678, 0.5322, 0.7205]], "relaxed_in": "r²SCAN+rVV10", "starting_structure": "a measured one from the Crystallography Open Database"}, "values": {"sites": {"Eu1": {"Vzz_1e21_V_per_m2": -23.9, "asymmetry": 0.0, "isotope": "151Eu", "quadrupole_coupling_size_MHz": 522, "highest_NQR_line_MHz": 157}, "Eu2": {"Vzz_1e21_V_per_m2": -19.7, "asymmetry": 0.03, "isotope": "151Eu", "quadrupole_coupling_size_MHz": 430, "highest_NQR_line_MHz": 129}, "O": {"Vzz_1e21_V_per_m2": 0.64, "asymmetry": 0.0, "isotope": "17O", "quadrupole_coupling_size_MHz": 0.393, "highest_NQR_line_MHz": 0.118}, "Cl1": {"Vzz_1e21_V_per_m2": -0.93, "asymmetry": 0.99, "isotope": "35Cl", "quadrupole_coupling_size_MHz": 1.83, "highest_NQR_line_MHz": 1.05}, "Cl2": {"Vzz_1e21_V_per_m2": 1.89, "asymmetry": 0.11, "Vzz_axis": "at 83° to its shortest bond (to Eu)", "isotope": "35Cl", "quadrupole_coupling_size_MHz": 3.73, "highest_NQR_line_MHz": 1.87}}}, "ground_state": {"method": "r²SCAN+rVV10", "program": "dft", "energy_above_hull_meV_per_atom": 0, "magnetic_order": "ferromagnetic"}, "notes_on_the_results": {"notes": ["By Löwdin's projections, Cl1's p orbital along the axis of Vzz holds 1.83 electrons, and the two across it 1.80 each on average; Cl2's p orbital along the axis of Vzz holds 1.79 electrons, and the two across it 1.82 each on average. These counts move charge from anions to cations, so they compare only between sites with like neighbours, and to about 0.03 electron. In our tests an imbalance of under 0.2 electron followed the gradient poorly.", "Where the asymmetry is near 1, Vzz's sign and axis say little."]}, "run_times": {"this_property": ["r²SCAN+rVV10 single point with electric field gradients (22 atoms, 96 k-points, spin-polarised): 88 s on 16 vCPUs (AMD EPYC).", "r²SCAN+rVV10 single point (22 atoms, 96 k-points, spin-polarised): 87 s on 16 vCPUs (AMD EPYC).", "Together these used 47 vCPU-minutes."]}}